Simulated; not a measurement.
{"formula": "HfTaMn", "space_group": "Imma", "property": "Bader charges", "method": {"name": "r²SCAN, with Bader's analysis of the density", "program": "our DFT code", "known_error": "In our tests on over 100 crystals, our DFT code's and VASP's mean charges of an element differed by 0.01 e in the median, and by about 0.3 e at most, in perchlorates, where our DFT code's match a calculation with all the electrons."}, "notes": ["A Bader charge is not an oxidation state: in a salt it's usually smaller, and in an alloy it also counts how the atoms share the space.", "Our own script averages the atoms' charges, and gives any maximum of the density on a bond between two like atoms of a non-metal or metalloid to those atoms.", "Electrons between the atoms, as in an electride, count as an atom's unless the density has a maximum there.", "The values leave out spin–orbit coupling.", "The remaining notes are on the crystal's structure and ground state.", "r²SCAN can give a metal moments that are too large, or that the real one lacks, and can choose the wrong order."], "caution": "The crystal's structure or ground state is in some doubt; see the notes after the results.", "structure": {"cell": {"a": 5.321, "b": 5.465, "c": 7.144}, "sites": [["Hf", "4e", 0, 0.25, 0.6183], ["Ta", "4a", 0, 0, 0], ["Mn", "4c", 0.25, 0.25, 0.25]], "relaxed_in": "r²SCAN", "starting_structure": "a calculated one from the Alexandria database"}, "values": {"mean_charges_e": {"Hf": 1.22, "Ta": -0.39, "Mn": -0.83}, "mean_basin_volumes_Å3": {"Hf": 15.7, "Ta": 19.8, "Mn": 16.5}}, "ground_state": {"method": "r²SCAN", "program": "our DFT code", "energy_above_hull_meV_per_atom": 38, "magnetic_order": "ferromagnetic", "kind_of_order_is_decided_in_this_method": false}, "notes_on_the_results": {"notes": ["The remaining notes are on the crystal's structure and ground state.", "The magnetic order is undecided, since the lowest states are too close to rank with confidence."]}, "run_times": {"this_property": ["Our DFT code, r²SCAN single point with Bader charges (6 atoms, 1,008 k-points, spin-polarised): 38 s on 16 vCPUs (AMD EPYC)."]}}